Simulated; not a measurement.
{"molecule": "Ti(tBu)Cl3", "what": "How (tert-butyl)trichlorotitanium ionises, takes up an electron and breaks into ions, in the gas", "formula": "C4H9Cl3Ti", "ligands": {"tBu": "tert-butyl"}, "about": "Each species is calculated as one molecule in vacuum, in its lowest form found. Molecules are chosen to fill series, and some have never been made.", "series": ["The ions of M(tBu)Cl3, in the gas", "The ions of TiCl3X, in the gas", "Ions by the loss of tBu from M(tBu)Cl3, in the gas", "Ions by the loss of X from TiCl3X, in the gas", "Ions by the loss of Cl from M(tBu)Cl3, in the gas", "Ions by the loss of Cl from TiCl3X, in the gas"], "method": {"program": "PySCF 2.15.1, with density fitting. Our own code converges most of its orbitals, by direct minimisation, moves the atoms, and does some of its sums in a faster order.", "structures": "Relaxed in ωB97X-D3(BJ) and def2-TZVP (def2-SVP on C and H past 12 atoms), with core potentials beyond Kr, and with diffuse s and p functions for an anion. Differences of its forces gave the harmonic vibrations. Hirshfeld's charges and spins rest on spherical, spin-restricted Hartree–Fock atoms in their ground configurations, with fractional fillings.", "search": "A neutral's shapes, conformers and spins were searched with the learned potential OrbMol-v2, and then with DFT. Each ion was relaxed in its likely spins, first in def2-SVP, from the neutral's structure, from forms that the potential proposed and, with up to 8 atoms, from stretched and bent ones. It's the lowest form that any start reached, even if its bonds changed. Other isomers weren't searched for, and may lie lower. For Ti(tBu)Cl2, a low form with other bonds that the search had passed over was then tried in ωB97M-V. Whatever its spin, such a further form is given only if, with the shared terms, it's over 0.05 eV below the first in ωB97M-V, and below it in another functional too.", "energies": "Differences of single points on those structures, with all electrons and scalar relativity (X2C), in x2c-TZVPPall with diffuse s, p and d functions (on H, x2c-TZVPall with a diffuse s). Each electronic state is the lowest found in ωB97X-D3(BJ), and the other methods start from it. Open shells are unrestricted, and so is a singlet where that was found to lower it. The main method is ωB97M-V, whose VV10 term is added after convergence, and B2GP-PLYP is a double hybrid. Each species has the spin that is lowest in ωB97M-V, unless all three other functionals put another lower. PBE0, and r²SCAN more so, tend to spread a hole or an extra electron too widely, which makes such ions too stable. An anion counts only if it holds its electron, in ωB97M-V and at its own structure, since the energy of one that doesn't depends on the basis.", "shared_terms": "Every method's value includes the same spin–orbit shift, from two-component X2C with Boettger's screening, in a split-valence basis, with 30% exact and 70% non-collinear Slater exchange, whose spin part is scaled where a transition metal's spin would otherwise change. In tests that scaling itself lowered a state by up to 0.14 eV (2% of an ionisation energy), and which states had it isn't recorded. The shift can also miss much of a degenerate level's lowering, which matters most in small radicals of heavy metals. Adiabatic values and thresholds are for 0 K, with the same unscaled zero-point energies. Vertical ones have none. An affinity is positive where the anion lies below the neutral.", "neutrals_whose_search_was_refined_in_PBE0-D3(BJ)_in_dft": ["Ti(tBu)Cl3", "TiCl3", "tBu"]}, "checks_against_measurements": ["On 24 measured vertical ionisation energies of transition metals' compounds (d⁰ and d¹⁰ halides and oxides, metallocenes and two carbonyls), ωB97M-V is off by a mean of 0.22 eV (2.3%), which passes the limit of 5% that was set beforehand, as do its trends. It had no case like this one, so this counts as unchecked.", "On 23 measured adiabatic ionisation energies of transition metals' compounds (small oxides, carbonyls, Cp compounds and three monofluorides), ωB97M-V is off by a mean of 0.22 eV (2.9%), which passes the limit of 5% that was set beforehand, as do its trends. It had no case like this one, so this counts as unchecked.", "On 36 measured adiabatic electron affinities of transition metals' compounds (mostly oxides and carbonyls, with only two halides), ωB97M-V is off by a mean of 0.20 eV (9.8%), which passes the limit of 12% that was set beforehand, as do its trends. It had no case like this one, so this counts as unchecked.", "On 14 measured vertical detachment energies (two thirds of them of metal halides' closed-shell anions), ωB97M-V is off by a mean of 0.13 eV (2.7%), but that is too few to judge. It gave no value for 1 more. Its mean signed error is -2.0%, and its largest is 0.22 eV. Its differences between related molecules are 17% off, and 5 of the 5 that are clearly not zero have the right sign. The other methods' mean errors are PBE0-D3(BJ) 11.1% on 14, r²SCAN-D4 15.0% on 14, B2GP-PLYP-D3(BJ) 5.4% on 14, CCSD(T) 1.2% on 14.", "On 16 measured thresholds of dissociative ionisation (of halomethanes, three hydrides and three carbonyls), ωB97M-V is off by a mean of 0.25 eV (2.1%), which passes the limit of 3% that was set beforehand, as do its trends. It had no case like this one, so this counts as unchecked.", "Vertical affinities and the other thresholds have no check of their own."], "check_of_the_search": "120 of these molecules, of up to 25 atoms, were drawn at random and calculated again from other starts, with twice the search. Of 63 main-group ones, 59 kept their ionisation energies and adiabatic affinity within 0.05 eV (about 0.5% of an ionisation energy), and in 1 a value changed by over 0.2 eV or only one search found the ion. Of 57 with a transition metal, 54 kept their ionisation energies and adiabatic affinity within 0.05 eV (about 0.5% of an ionisation energy), and in none a value changed by over 0.2 eV or only one search found the ion.", "check_in_a_second_code": "Psi4 1.11 repeated ωB97M-V's single points for 56 small molecules drawn at random, from its own first guess and with no search for the electronic state. Of 99 adiabatic ionisation energies and affinities, 88 agree within 0.02 eV (about 0.2% of an ionisation energy, or 1% of an affinity), and 9 differ by over 0.1 eV. In 8 of those Psi4's total energies are the higher, as they would be if it stopped in a higher state. The median difference is 0.3 meV. ", "doubts": ["For 53 smaller compounds of Ti(IV), ωB97M-V's adiabatic affinities were a median 0.24 eV (14%) above CCSD(T)'s, its covalent bond energies 0.31 eV (8%) below, and its thresholds of attachment 0.37 eV (15%) below. The double hybrid's medians were within about 0.1 eV."], "ionisation": {"vertical_ionisation_energy": {"eV": {"ωB97M-V": 9.28, "PBE0-D3(BJ)": 9.07, "r²SCAN-D4": 8.85, "B2GP-PLYP-D3(BJ)": 9.15}, "agreement": "They agree on its sign, and span 0.43 eV (5% of ωB97M-V's).", "of_which_eV": {"spin–orbit": 0.0}}, "adiabatic_ionisation_energy": {"eV": {"ωB97M-V": 8.55, "PBE0-D3(BJ)": 8.32, "r²SCAN-D4": 8.15, "B2GP-PLYP-D3(BJ)": 8.45}, "agreement": "They agree on its sign, and span 0.40 eV (5% of ωB97M-V's).", "of_which_eV": {"zero-point": -0.04, "spin–orbit": 0.0}}, "the_ion's_relaxation_from_the_neutral's_structure_in_ωB97M-V_eV": -0.7, "the_orbital_that_is_emptied_in_ωB97M-V": {"percent_on": {"C 2p": 47, "Ti 3d": 27, "H 1s": 15, "Cl 3p": 4}, "rms_radius_Å": 1.8, "without_that_electron_it_is_a": "doublet"}}, "attachment": {"vertical_electron_affinity": {"eV": {"ωB97M-V": 1.81, "PBE0-D3(BJ)": 1.66, "r²SCAN-D4": 1.33, "B2GP-PLYP-D3(BJ)": 1.48}, "agreement": "They agree on its sign, and span 0.48 eV (27% of ωB97M-V's).", "of_which_eV": {"spin–orbit": 0.0}}, "adiabatic_electron_affinity": {"eV": {"ωB97M-V": 2.38, "PBE0-D3(BJ)": 2.16, "r²SCAN-D4": 1.86, "B2GP-PLYP-D3(BJ)": 2.0}, "agreement": "They agree on its sign, and span 0.52 eV (22% of ωB97M-V's).", "of_which_eV": {"zero-point": 0.05, "spin–orbit": 0.0}}, "anion's_vertical_detachment_energy": {"eV": {"ωB97M-V": 2.75, "PBE0-D3(BJ)": 2.54, "r²SCAN-D4": 2.16, "B2GP-PLYP-D3(BJ)": 2.37}, "agreement": "They agree on its sign, and span 0.59 eV (21% of ωB97M-V's).", "of_which_eV": {"spin–orbit": 0.0}}, "the_ion's_relaxation_from_the_neutral's_structure_in_ωB97M-V_eV": -0.51, "the_extra_electron's_orbital_in_the_relaxed_anion_in_ωB97M-V": {"percent_on": {"Ti 3d": 80, "Cl 3p": 12, "beyond the free atoms' filled and partly filled shells": 7}, "rms_radius_Å": 1.2, "without_that_electron_it_is_a": "singlet"}}, "breaking": {"a_threshold_is": "The least energy that an electron has to bring, for two parts at rest in their lowest forms. An ion can appear later than that, since no barrier or rate of breaking is calculated, and attachment happens only at the molecule's resonances, which aren't calculated either. A negative threshold means that the step gives out energy. To break a bond into neutrals or an ion pair, an electron usually has to excite the molecule first, which can take several eV more than the energy given. Only the breaks that are listed were calculated, and another, such as one within a ligand or the loss of H2 or HX, may need less.", "breaks": [{"parts": [{"species": "TiCl3", "name": "titanium trichloride", "spins": {"TiCl3": "doublet", "TiCl3⁺": "singlet", "TiCl3⁻": "triplet"}, "in_ωB97M-V_eV": {"adiabatic ionisation energy": 9.18, "adiabatic electron affinity": 2.18}}, {"species": "tBu", "name": "tert-butyl radical", "spins": {"tBu": "doublet", "tBu⁺": "singlet", "tBu⁻": "singlet"}, "in_ωB97M-V_eV": {"adiabatic ionisation energy": 6.61, "adiabatic electron affinity": -0.14}}], "thresholds": [{"bond dissociation energy at 0 K": "Ti(tBu)Cl3 → TiCl3 + tBu", "eV": {"ωB97M-V": 1.84, "PBE0-D3(BJ)": 1.86, "r²SCAN-D4": 1.98, "B2GP-PLYP-D3(BJ)": 2.19}, "agreement": "They agree on its sign, and span 0.35 eV (19% of ωB97M-V's).", "of_which_eV": {"zero-point": -0.12, "spin–orbit": 0.0}}, {"dissociative ionisation": "e⁻ + Ti(tBu)Cl3 → TiCl3⁺ + tBu + 2 e⁻", "eV": {"ωB97M-V": 11.02, "PBE0-D3(BJ)": 10.84, "r²SCAN-D4": 10.65, "B2GP-PLYP-D3(BJ)": 10.95}, "agreement": "They agree on its sign, and span 0.37 eV (3% of ωB97M-V's).", "of_which_eV": {"zero-point": -0.1, "spin–orbit": 0.0}, "dissociation_energy_of_Ti(tBu)Cl3⁺_into_these_in_ωB97M-V_eV": 2.47}, {"dissociative ionisation": "e⁻ + Ti(tBu)Cl3 → TiCl3 + tBu⁺ + 2 e⁻", "eV": {"ωB97M-V": 8.46, "PBE0-D3(BJ)": 8.61, "r²SCAN-D4": 8.76, "B2GP-PLYP-D3(BJ)": 8.9}, "agreement": "They agree on its sign, and span 0.44 eV (5% of ωB97M-V's).", "of_which_eV": {"zero-point": -0.11, "spin–orbit": 0.0}, "dissociation_energy_of_Ti(tBu)Cl3⁺_into_these_in_ωB97M-V_eV": -0.09}, {"dissociative attachment": "e⁻ + Ti(tBu)Cl3 → TiCl3⁻ + tBu", "eV": {"ωB97M-V": -0.34, "PBE0-D3(BJ)": -0.17, "r²SCAN-D4": 0.14, "B2GP-PLYP-D3(BJ)": 0.19}, "agreement": "They disagree on its sign, and span 0.53 eV (156% of ωB97M-V's).", "of_which_eV": {"zero-point": -0.14, "spin–orbit": 0.0}, "dissociation_energy_of_Ti(tBu)Cl3⁻_into_these_in_ωB97M-V_eV": 2.04}, {"dissociative attachment": "e⁻ + Ti(tBu)Cl3 → TiCl3 + tBu⁻", "eV": {"ωB97M-V": 1.98, "PBE0-D3(BJ)": 2.11, "r²SCAN-D4": 2.21, "B2GP-PLYP-D3(BJ)": 2.33}, "agreement": "They agree on its sign, and span 0.35 eV (18% of ωB97M-V's).", "of_which_eV": {"zero-point": -0.18, "spin–orbit": 0.0}, "dissociation_energy_of_Ti(tBu)Cl3⁻_into_these_in_ωB97M-V_eV": 4.36}, {"ion pair": "e⁻ + Ti(tBu)Cl3 → TiCl3⁻ + tBu⁺ + e⁻", "eV": {"ωB97M-V": 6.28, "PBE0-D3(BJ)": 6.57, "r²SCAN-D4": 6.92, "B2GP-PLYP-D3(BJ)": 6.9}, "agreement": "They agree on its sign, and span 0.64 eV (10% of ωB97M-V's).", "of_which_eV": {"zero-point": -0.14, "spin–orbit": 0.0}}]}, {"parts": [{"species": "Ti(tBu)Cl2", "name": "(tert-butyl)dichlorotitanium", "spins": {"Ti(tBu)Cl2": "doublet", "Ti(tBu)Cl2⁺": "singlet", "Ti(tBu)Cl2⁻": "triplet"}, "in_ωB97M-V_eV": {"adiabatic ionisation energy": 7.21, "adiabatic electron affinity, to Ti(tBu)Cl2⁻ (rearranged)": 1.53}, "notes": ["Ti(tBu)Cl2 has 1 further Ti–H contact at a bonding distance (2.19 Å).", "Ti(tBu)Cl2⁻ has 1 stretched or broken Ti–H bond (3.21 Å)."]}, {"species": "Cl", "name": "chlorine atom", "spins": {"Cl": "doublet", "Cl⁺": "triplet", "Cl⁻": "singlet"}, "in_ωB97M-V_eV": {"adiabatic ionisation energy": 12.99, "adiabatic electron affinity": 3.59}}], "thresholds": [{"bond dissociation energy at 0 K": "Ti(tBu)Cl3 → Ti(tBu)Cl2 + Cl", "eV": {"ωB97M-V": 4.15, "PBE0-D3(BJ)": 4.24, "r²SCAN-D4": 4.57, "B2GP-PLYP-D3(BJ)": 4.49}, "agreement": "They agree on its sign, and span 0.42 eV (10% of ωB97M-V's).", "of_which_eV": {"zero-point": -0.07, "spin–orbit": -0.04}}, {"dissociative ionisation": "e⁻ + Ti(tBu)Cl3 → Ti(tBu)Cl2⁺ + Cl + 2 e⁻", "eV": {"ωB97M-V": 11.36, "PBE0-D3(BJ)": 11.3, "r²SCAN-D4": 11.39, "B2GP-PLYP-D3(BJ)": 11.39}, "agreement": "They agree on its sign, and span 0.09 eV (1% of ωB97M-V's).", "of_which_eV": {"zero-point": -0.05, "spin–orbit": -0.04}, "dissociation_energy_of_Ti(tBu)Cl3⁺_into_these_in_ωB97M-V_eV": 2.81}, {"dissociative ionisation": "e⁻ + Ti(tBu)Cl3 → Ti(tBu)Cl2 + Cl⁺ + 2 e⁻", "eV": {"ωB97M-V": 17.13, "PBE0-D3(BJ)": 17.22, "r²SCAN-D4": 17.6, "B2GP-PLYP-D3(BJ)": 17.38}, "agreement": "They agree on its sign, and span 0.47 eV (3% of ωB97M-V's).", "of_which_eV": {"zero-point": -0.07, "spin–orbit": -0.01}, "dissociation_energy_of_Ti(tBu)Cl3⁺_into_these_in_ωB97M-V_eV": 8.58}, {"dissociative attachment": "e⁻ + Ti(tBu)Cl3 → Ti(tBu)Cl2⁻ (rearranged) + Cl", "eV": {"ωB97M-V": 2.61, "PBE0-D3(BJ)": 2.81, "r²SCAN-D4": 3.22, "B2GP-PLYP-D3(BJ)": 3.09}, "agreement": "They agree on its sign, and span 0.61 eV (23% of ωB97M-V's).", "of_which_eV": {"zero-point": -0.12, "spin–orbit": -0.04}, "dissociation_energy_of_Ti(tBu)Cl3⁻_into_these_in_ωB97M-V_eV": 4.99}, {"dissociative attachment": "e⁻ + Ti(tBu)Cl3 → Ti(tBu)Cl2 + Cl⁻", "eV": {"ωB97M-V": 0.56, "PBE0-D3(BJ)": 0.72, "r²SCAN-D4": 1.0, "B2GP-PLYP-D3(BJ)": 0.99}, "agreement": "They agree on its sign, and span 0.44 eV (79% of ωB97M-V's).", "of_which_eV": {"zero-point": -0.07, "spin–orbit": 0.0}, "dissociation_energy_of_Ti(tBu)Cl3⁻_into_these_in_ωB97M-V_eV": 2.94}, {"ion pair": "e⁻ + Ti(tBu)Cl3 → Ti(tBu)Cl2⁺ + Cl⁻ + e⁻", "eV": {"ωB97M-V": 7.77, "PBE0-D3(BJ)": 7.78, "r²SCAN-D4": 7.82, "B2GP-PLYP-D3(BJ)": 7.89}, "agreement": "They agree on its sign, and span 0.12 eV (2% of ωB97M-V's).", "of_which_eV": {"zero-point": -0.05, "spin–orbit": 0.0}}]}], "notes": ["In ωB97M-V the lowest dissociative ionisation here is e⁻ + Ti(tBu)Cl3 → TiCl3 + tBu⁺ + 2 e⁻, at 8.46 eV. It's the lowest in the other methods too.", "In ωB97M-V the form found of Ti(tBu)Cl3⁺ lies 0.09 eV above TiCl3 and tBu⁺, so it's at best metastable, and a loose complex of those would be lower.", "In ωB97M-V the lowest dissociative attachment here is e⁻ + Ti(tBu)Cl3 → TiCl3⁻ + tBu, at -0.34 eV. It's the lowest in the other methods too."]}, "structures": [{"species": "Ti(tBu)Cl3", "spin": "singlet", "in_ωB97X-D3(BJ)": {"parts": [{"part": "Ti", "count": 1, "Hirshfeld_charge_e": 0.41}, {"part": "tBu", "count": 1, "distances_Å": {"Ti–C": 2.022}, "Hirshfeld_charge_e": 0.05}, {"part": "Cl", "count": 3, "distances_Å": {"Ti–Cl": 2.189}, "Hirshfeld_charge_e": -0.15}], "angles_degrees": {"C–Ti–Cl": [106], "Cl–Ti–Cl": [113]}, "zero_point_energy_eV": 3.412, "atoms_Å": "Ti 0.000 0.000 0.000; C -2.818 0.054 -0.524; C -1.557 -0.512 -1.184; C -1.578 -2.043 -1.247; C -1.294 0.117 -2.556; H -2.783 1.150 -0.436; H -2.986 -0.370 0.478; H -3.696 -0.202 -1.145; H -0.655 -2.451 -1.686; H -1.721 -2.496 -0.254; H -2.422 -2.366 -1.885; H -2.124 -0.145 -3.238; H -1.241 1.215 -2.504; H -0.363 -0.255 -3.010; Cl 0.015 2.188 0.070; Cl 1.787 -0.825 -0.957; Cl -0.400 -0.905 1.953"}}, {"species": "Ti(tBu)Cl3⁺", "spin": "doublet", "⟨S²⟩_in_ωB97M-V": 0.75, "starts_relaxed": {"by the learned potential": 20, "by DFT": 3}, "in_ωB97X-D3(BJ)": {"parts": [{"part": "Ti", "count": 1, "Hirshfeld_charge_e": 0.46, "Hirshfeld_spin": 0.29}, {"part": "tBu", "count": 1, "distances_Å": {"Ti–C": 2.243}, "Hirshfeld_charge_e": 0.64, "Hirshfeld_spin": 0.68}, {"part": "Cl", "count": 2, "distances_Å": {"Ti–Cl": 2.129}, "Hirshfeld_charge_e": -0.03, "Hirshfeld_spin": -0.01}, {"part": "Cl", "count": 1, "distances_Å": {"Ti–Cl": 2.146}, "Hirshfeld_charge_e": -0.04, "Hirshfeld_spin": 0.04}], "angles_degrees": {"C–Ti–Cl": [103, 104, 119], "Cl–Ti–Cl": [108, 111]}, "zero_point_energy_eV": 3.375, "atoms_Å": "Ti 0.000 0.000 0.000; C -2.525 0.296 -0.768; C -1.480 -0.336 -1.651; C -1.281 -1.822 -1.524; C -1.074 0.352 -2.908; H -2.644 1.370 -0.951; H -2.378 0.128 0.322; H -3.485 -0.221 -0.963; H -0.505 -2.206 -2.197; H -1.077 -2.175 -0.491; H -2.247 -2.307 -1.769; H -1.871 0.163 -3.658; H -1.004 1.443 -2.787; H -0.140 -0.051 -3.324; Cl 0.134 2.118 0.170; Cl 1.819 -0.717 -0.845; Cl -0.361 -0.908 1.911"}}, {"species": "Ti(tBu)Cl3⁻", "spin": "doublet", "⟨S²⟩_in_ωB97M-V": 0.75, "starts_relaxed": {"by the learned potential": 20, "by DFT": 2}, "in_ωB97X-D3(BJ)": {"parts": [{"part": "Ti", "count": 1, "Hirshfeld_charge_e": 0.29, "Hirshfeld_spin": 0.91}, {"part": "tBu", "count": 1, "distances_Å": {"Ti–C": 2.104}, "Hirshfeld_charge_e": -0.32, "Hirshfeld_spin": 0.01}, {"part": "Cl", "count": 2, "distances_Å": {"Ti–Cl": 2.317}, "Hirshfeld_charge_e": -0.33, "Hirshfeld_spin": 0.03}, {"part": "Cl", "count": 1, "distances_Å": {"Ti–Cl": 2.304}, "Hirshfeld_charge_e": -0.31, "Hirshfeld_spin": 0.02}], "angles_degrees": {"C–Ti–Cl": [100, 108, 109], "Cl–Ti–Cl": [110, 115]}, "zero_point_energy_eV": 3.359, "atoms_Å": "Ti 0.000 0.000 0.000; C -2.784 -0.019 -0.644; C -1.530 -0.591 -1.318; C -1.620 -2.115 -1.405; C -1.341 0.025 -2.704; H -2.737 1.080 -0.555; H -2.929 -0.429 0.370; H -3.695 -0.264 -1.232; H -0.718 -2.544 -1.873; H -1.726 -2.573 -0.407; H -2.497 -2.434 -2.011; H -2.206 -0.198 -3.367; H -1.242 1.123 -2.650; H -0.434 -0.366 -3.196; Cl -0.009 2.312 0.146; Cl 1.825 -0.894 -1.086; Cl -0.422 -0.914 2.087"}}], "run_times": ["ωB97X-D3(BJ) relaxations of a neutral species, with its vibrations, and its single points in four functionals and with spin–orbit coupling, and its ions at that structure, its Hartree–Fock orbitals and its dipole in small fields, in PySCF, 2 runs (16 to 17 atoms): 1,823 to 1,927 s each on 8 vCPUs (AMD EPYC).", "search over the ions' shapes, conformers and spins, with the learned potential OrbMol-v2, 4 runs (4 to 17 atoms): 21 to 70 s each on 4 vCPUs (AMD EPYC, Intel Xeon).", "ωB97X-D3(BJ) relaxations of a cation, with its vibrations, and its single points in four functionals and with spin–orbit coupling, in PySCF, 2 runs (16 to 17 atoms): 964 to 1,853 s each on 8 vCPUs (AMD EPYC).", "ωB97X-D3(BJ) relaxations of an anion, with its vibrations, and its single points in four functionals and with spin–orbit coupling, in PySCF, 2 runs (16 to 17 atoms): 1,870 to 2,884 s each on 8 vCPUs (AMD EPYC, Intel Xeon).", "ωB97X-D3(BJ) relaxations of a neutral species, with its vibrations, and its single points in four functionals and with spin–orbit coupling, and its ions at that structure, its Hartree–Fock orbitals and its dipole in small fields, in PySCF, 4 runs (1 to 16 atoms): 20 to 1,647 s each on 4 vCPUs (AMD EPYC).", "ωB97X-D3(BJ) relaxations of a cation, with its vibrations, and its single points in four functionals and with spin–orbit coupling, in PySCF, 3 runs (1 to 13 atoms): 14 to 594 s each on 4 vCPUs (AMD EPYC).", "ωB97X-D3(BJ) relaxations of an anion, with its vibrations, and its single points in four functionals and with spin–orbit coupling, in PySCF, 3 runs (1 to 13 atoms): 13 to 838 s each on 4 vCPUs (AMD EPYC).", "search over shapes, conformers and spins, with the learned potential OrbMol-v2 (16 atoms): 35 s on 4 vCPUs (Intel Xeon)."]}